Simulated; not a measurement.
{"formula": "VBO4", "space_group": "I-4", "property": "Pockels effect", "method": {"name": "r²SCAN perturbation theory for χ⁽²⁾, the Raman tensors, the Born charges and the vibrations at Γ, in a clamped cell at 0 K and at low optical frequency", "program": "The DFT code, with our own scripts for combining those by Veithen, Gonze and Ghosez's formula", "known_error": "In our tests on ten bulk crystals with gaps over 1.5 eV in r²SCAN, a main entry was typically 16% from the measured one and 0.6 to 1.3 times it, but three or four times off against films of AlN and GaN, and other entries were rougher."}, "notes": ["r is in Voigt's notation, with x, y and z along a, b and c. Symmetry gives the entries that aren't listed, and all change sign in the inverted crystal.", "Each largest value is over all polarisations of the light and directions of the field. The field's sense, which isn't given, is the one that makes r positive, and its parts' signs follow that.", "A field E changes the refractive index n by −n³rE/2.", "The remaining notes are on the crystal's structure and ground state.", "In our tests on thirteen oxides of pentavalent V, the gap in r²SCAN was from 13% narrower than the measured one to 30% wider, and more often wider."], "caution": "The crystal's structure or ground state is in some doubt; see the notes after the results.", "structure": {"cell": {"a": 4.823, "c": 7.226}, "sites": [["V", "2a", 0, 0, 0], ["B", "2c", 0, 0.5, 0.25], ["O", "8g", 0.0997, 0.2727, 0.1342]], "relaxed_in": "r²SCAN", "starting_structure": "a calculated one from the Materials Project"}, "values": {"largest_r_pm_per_V": 3.96, "largest_n3r_pm_per_V": 25.1, "largest_n3r_over_the_permittivity_along_the_field_pm_per_V": 3.36, "of_the_largest_r": {"light_polarised": "at θ = 63° from z and φ = −11° from x", "field": "at θ = 41° from z and φ = −10° from x", "electrons_part_pm_per_V": 3.06, "ions_part_pm_per_V": 0.9, "clamped_permittivity_along_the_field": 7.54, "vibrations_that_give_most": [{"frequency_cm-1": 461, "part_pm_per_V": 0.66, "kinetic_energy": "76% on O and 19% on V"}, {"frequency_cm-1": 861, "part_pm_per_V": -0.46, "kinetic_energy": "68% on O and 25% on V"}, {"frequency_cm-1": 796, "part_pm_per_V": 0.44, "kinetic_energy": "76% on B and 23% on O"}]}, "of_the_largest_n3r_over_the_permittivity": {"light_polarised": "at θ = 56° from z and φ = −12° from x", "field": "at θ = 53° from z and φ = −10° from x", "refractive_index": 1.85, "r_pm_per_V": 3.92, "electrons_part_pm_per_V": 3.12, "ions_part_pm_per_V": 0.8, "clamped_permittivity_along_the_field": 7.38, "vibrations_that_give_most": [{"frequency_cm-1": 794, "part_pm_per_V": 0.46, "kinetic_energy": "69% on B and 30% on O"}, {"frequency_cm-1": 461, "part_pm_per_V": 0.46, "kinetic_energy": "76% on O and 19% on V"}]}, "r_pm_per_V": {"r13": 3.52, "r51": 2.94, "r63": -1.47, "r41": -1.14}, "electrons_parts_pm_per_V": {"r13": 2.44, "r51": 2.41, "r63": -1.25, "r41": -1.23}, "ions_parts_pm_per_V": {"r13": 1.09, "r51": 0.54, "r63": -0.22, "r41": 0.09}, "refractive_indices_for_light_polarised": {"across c": 1.847, "along c": 1.858}}, "ground_state": {"method": "r²SCAN", "program": "dft", "energy_above_hull_meV_per_atom": 17, "magnetic_order": "none"}, "notes_on_the_results": {"notes": ["The electrons' response keeps r²SCAN's own gap, which is about 3.3 eV on its k-mesh, though a mesh can miss the band edges. The cell is clamped, as above its acoustic resonances, so the part that a piezoelectric strain adds is left out.", "The product n³r is largest for about the same light and field as r.", "The remaining notes are on the crystal's structure and ground state.", "Learned potentials relaxed some other structures of this formula and put them higher, and DFT didn't calculate them, so one may still be lower."]}, "run_times": {"this_property": ["r²SCAN DFPT Raman tensors and χ⁽²⁾ with their ground state (6 atoms, 4×4×4 k-mesh, further k-points of its own for the field's response): 10 s on 16 vCPUs (AMD EPYC).", "r²SCAN DFPT Γ-point phonons, permittivity and Born charges with their ground state (6 atoms, 5×5×5 k-mesh, further k-points of its own for the field's response): 10 s on 16 vCPUs (Intel Xeon).", "Together these used 5.3 vCPU-minutes."]}}